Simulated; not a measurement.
{"formula": "Mg2In", "space_group": "P-62m", "property": "surface energy and work function", "of": {"face": "(1 1 -2 0)", "terminations": ["Mg, with 3 In at 1.09 Å beneath it as cut", "2 Mg, with Mg at 0.89 Å beneath it as cut"]}, "method": {"name": "r²SCAN on a slab", "program": "dft", "known_error": "In our r²SCAN tests, work functions were 0.2 eV too low on average and up to 0.7 (37 faces of 16 crystals), and five elements' mean surface energies within 21% of measurement; compounds' are untested."}, "notes": ["The surface stress is rough: in our test on one face of a metal, it went from 0.8 to 1.9 N/m with the mesh and the thickness.", "The cut breaks 22.4 Mg–In (2.95 to 3.14 Å) and 16.3 Mg–Mg (3.28 Å) bonds per nm², for the two new faces together.", "The slab's two sides differ, so its energy and stress are their means, and any pair of numbers is in the order of the terminations.", "The slab is bare and stoichiometric. A learned potential (PET-OMat) chose its cut and starting positions, from which r²SCAN relaxed it, with its middle held. A reconstruction may have been missed, and no other thickness was tried."], "structure": {"cell": {"a": 8.31, "c": 3.406}, "sites": [["Mg", "3f", 0.3693, 0, 0], ["Mg", "3g", 0.7076, 0, 0.5], ["In", "1a", 0, 0, 0], ["In", "2d", "1/3", "2/3", 0.5]], "relaxed_in": "r²SCAN", "starting_structure": "a calculated one from the Materials Project", "slab": {"atoms": 27, "thickness_A": 12.5, "surface_cell": {"a": 3.41, "b": 14.39, "gamma": 90.0}}}, "values": {"mean_surface_energy_J_per_m2": 0.78, "work_function_eV": [4.0, 3.84], "mean_tensile_surface_stress_averaged_over_directions_N_per_m": 1.3, "outer_atoms_move_out_from_slab_middle_A": [{"Mg": -0.24}, {"Mg": -0.1}]}, "ground_state": {"method": "r²SCAN", "program": "dft", "energy_above_hull_meV_per_atom": 0, "magnetic_order": "none"}, "notes_on_the_results": {"notes": ["Another cut of this face gives 0.73 J/m², as the mean of its two sides."]}, "run_times": {"this_property": ["The learned potential PET-OMat, first guess at the structure, which DFT may not use (9 atoms): 9 s on 4 vCPUs (AMD EPYC).", "The learned potential PET-OMat, screening and relaxations of candidate slabs, 4 runs (at most 112 atoms): from 21 s (1 face) to 98 s (9 faces) on 16 vCPUs, summing to 3.4 min.", "r²SCAN relaxation in a fixed cell, 4 runs (cell with vacuum, 4 steps): from 23 s (18 atoms, 55 k-points) to 33 s (36 atoms, 25 k-points) on 16 vCPUs (AMD EPYC), summing to 1.8 min.", "r²SCAN single point, 4 runs (cell with vacuum): from 27 s (18 atoms, 112 k-points) to 42 s (36 atoms, 49 k-points) on 16 vCPUs (AMD EPYC), summing to 2.3 min.", "r²SCAN single point, 3 runs (9 atoms): from 27 s (980 k-points) to 95 s (1,120 k-points) on 4 vCPUs (AMD EPYC), summing to 3.0 min.", "Together these used 2.2 vCPU-hours.", "These runs were for 4 cuts of its faces together."]}}